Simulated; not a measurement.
{"material": "amorphous Si₈₂La₁₂Al₆ oxynitride with 48% N", "nominal_atomic_percent": {"Al": 2.36, "La": 4.72, "N": 29.1, "O": 31.53, "Si": 32.28}, "how_its_cells_were_made": "The learned potential PET-MAD-S 1.6 cooled 6 melts of about 100 atoms (starting temperature 3700 to 4000 K) at 82 to 88 K/ps, with its pressure corrected to DFT's, to 45% of their starting temperature, and then to 300 K in a few ps. VASP, in r²SCAN+rVV10 without spin, then relaxed each glass's atoms and volume at 0 K. Springs kept the hot anions from pairing. So fast a quench leaves more disorder than a real glass has, and the composition may really crystallise or unmix.", "cell": "Number 4 of 6. One cell's values scatter about the glass's.", "atoms_in_the_cell": {"Al": 2, "La": 5, "N": 29, "O": 33, "Si": 33}, "structure": {"method": "A learned potential's quench, last relaxed in r²SCAN+rVV10 by our DFT code.", "cubic_cell_side_angstrom": 10.957, "positions_angstrom": {"Al": [[7.65, 5.61, 5.75], [0.32, 6.24, 8.51]], "La": [[2.22, 9.23, 7.97], [3.97, 8.1, 1.74], [9.93, 6.48, 3.24], [0.9, 2.08, 5.21], [8.94, 9.38, 9.6]], "N": [[0.27, 8.05, 6.51], [9.8, 0.27, 4.97], [8.12, 5.28, 10.44], [5.31, 4.25, 4.06], [1.76, 3.0, 7.6], [4.37, 7.35, 8.52], [1.73, 8.66, 1.0], [6.2, 5.65, 1.62], [6.49, 8.66, 7.95], [4.8, 8.75, 6.09], [9.91, 2.03, 1.81], [5.94, 6.06, 6.32], [3.32, 4.87, 8.77], [1.2, 0.61, 0.52], [1.74, 7.1, 9.43], [4.76, 9.49, 10.28], [8.26, 10.1, 2.9], [7.1, 10.12, 5.44], [9.82, 4.49, 1.36], [10.76, 4.71, 9.4], [7.23, 2.98, 8.55], [3.88, 6.33, 0.13], [3.03, 2.41, 10.08], [8.02, 1.22, 7.05], [5.46, 4.05, 10.49], [8.34, 7.49, 1.39], [0.11, 10.56, 2.41], [9.37, 9.58, 6.93], [1.12, 5.55, 6.99]], "O": [[0.38, 2.19, 9.77], [2.74, 0.4, 8.08], [3.54, 4.76, 6.07], [7.68, 5.61, 3.96], [3.21, 10.69, 2.01], [5.59, 0.32, 7.35], [7.15, 9.71, 0.45], [4.35, 2.15, 2.49], [0.23, 9.1, 9.73], [2.65, 7.53, 6.06], [10.65, 6.76, 0.15], [5.44, 0.65, 0.89], [8.81, 6.91, 5.87], [6.26, 8.76, 2.83], [8.22, 4.05, 6.22], [6.77, 0.45, 9.56], [0.09, 3.68, 3.65], [0.9, 6.42, 4.31], [7.86, 2.74, 0.12], [3.13, 8.91, 3.76], [9.67, 7.14, 8.4], [6.49, 7.35, 10.35], [10.33, 8.88, 4.29], [1.18, 10.52, 6.03], [4.29, 6.69, 4.3], [9.45, 10.93, 0.08], [7.51, 3.4, 2.6], [5.49, 0.11, 3.48], [1.35, 3.23, 1.16], [4.47, 2.56, 8.17], [2.71, 3.03, 4.2], [3.77, 4.48, 1.95], [10.08, 2.82, 7.5]], "Si": [[10.81, 9.65, 5.77], [1.63, 10.27, 1.54], [6.67, 1.3, 8.16], [7.62, 8.93, 1.81], [3.3, 6.39, 9.52], [6.75, 10.08, 3.78], [7.32, 6.46, 0.5], [2.49, 4.58, 7.29], [5.42, 7.45, 7.14], [2.93, 1.9, 8.41], [4.78, 5.39, 5.23], [7.15, 3.82, 10.07], [4.77, 5.09, 0.81], [5.92, 10.6, 10.73], [3.92, 3.48, 3.26], [6.65, 4.73, 3.05], [9.89, 5.28, 10.75], [5.51, 8.28, 9.43], [10.5, 0.6, 1.09], [8.54, 10.87, 6.07], [1.59, 2.13, 10.91], [8.64, 3.11, 1.46], [0.89, 7.94, 10.68], [4.56, 0.63, 2.24], [1.2, 6.78, 5.83], [3.7, 8.09, 4.95], [0.02, 3.38, 2.09], [0.24, 3.28, 8.6], [5.96, 9.83, 6.7], [9.59, 7.84, 6.93], [8.43, 2.89, 7.29], [9.84, 10.28, 3.53], [4.18, 3.57, 9.48]]}}, "density": {"method": "The volume that VASP's r²SCAN+rVV10 gave after the learned potential's quench.", "known_error": "It was 4% from the measured density (root mean square) in 45 oxide glasses and dense films.", "g_per_cm3": 3.29}, "thermal_conductivity": {"method": "Calculated by the harmonic theory of Allen and Feldman, in r²SCAN+rVV10 without spin, by our plane-wave PAW DFT code. That relaxed the cell's atoms again at its volume, to 0.003 eV/Å, and found its force constants by perturbation theory, at 500 eV and Γ. They were interpolated to 4×4×4 wavevectors, with the long-ranged forces of the Born charges. A mode's diffusivity sums its couplings to the others by the heat flux, and we gave that sum's delta function a Gaussian's standard deviation of 1.6 meV, which is four spacings of the lower half of the modes. The modes have Bose–Einstein statistics, and the structure is frozen at every temperature. Anharmonicity, the long free paths of sound waves, any electrons' heat and a film's interfaces are left out.", "known_error": "It usually reads low, and it failed its check on films. For about 55 bulk oxide glasses at room temperature, it gave a median 0.8 of the measured value, and 0.65 to 1.1 for eight in ten. About a quarter of those were measured as diffusivities, which we multiplied by our own heat capacities. For 19 oxide and nitride films the median was 0.8 too, but that range was 0.5 to 1.6, and it predicted the changes between one laboratory's films no better than assuming none. In–Zn and In–Ga–Zn oxides read 0.45 to 0.75, and no oxide of Hf or Zr could be checked. Other temperatures are nearly unchecked, and the cold values can be much lower still, as Si₃N₄'s was at 100 K.", "at_300_k_w_per_m_k": 0.915, "along_x_y_and_z_at_300_k_w_per_m_k": [0.877, 0.944, 0.922], "by_temperature_w_per_m_k": {"100 K": 0.386, "150 K": 0.578, "200 K": 0.723, "250 K": 0.831, "300 K": 0.915, "400 K": 1.03, "500 K": 1.1, "600 K": 1.15}}, "dielectric_response": {"method": "Perturbation theory in r²SCAN+rVV10 by our DFT code, on a shifted 2×2×2 mesh, with the ions' part from the harmonic modes at Γ. One soft mode can dominate that part in a cell.", "known_error": "These weren't themselves checked against measurements. In 356 oxide cells both constants were a median 2% above those of a method in VASP, whose static constant erred by about 25% against measured oxides. That one was 1.6 to 1.8 times too high for five of nine films with much La or Zr, and only 0.4 to 0.6 of the four highest measured constants, those of Nb₂O₅, SrTa₂O₆, LaLuO₃ and a bismuth borate.", "electronic_dielectric_constant": 3.27, "static_dielectric_constant": 8.86, "mean_born_charges_e": {"Al": 2.76, "La": 4.05, "N": -2.3, "O": -1.95, "Si": 3.19}}, "run_times": ["r²SCAN+rVV10 relaxation, perturbation theory with a field and Allen–Feldman sums in our DFT code (102 atoms): 540 s on 16 vCPUs (AMD EPYC)."]}